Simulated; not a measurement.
{"formula": "Pr(SO4)(OH)", "space_group": "P2_1/c", "property": "phonon spectrum", "method": {"name": "harmonic phonons by finite displacements in r²SCAN", "program": "Our DFT code for the forces and phonopy 4.13 for the interpolation, with our own scripts for the force constants and sums", "known_error": "In our tests of r²SCAN on insulators without moments, the highest optical frequency at Γ, without any longitudinal shift, was typically 1.3% from the measured one (91 crystals) and the entropy at 298 K 1.2% (62), with nine in ten within about 6 and 4%, but one soft polar mode was 30% too low."}, "notes": ["The force constants are from frozen waves at 8 distinct wavevectors, on a superlattice that is at least 9 Å across.", "The LO–TO splitting is from Born charges and ε∞ found by perturbation theory in our DFT code with r²SCAN.", "The sums over the modes are given whether or not the crystal survives to each temperature, and leave out anharmonicity and thermal expansion.", "The sums also lack the part of the 4f electrons that are held in the core.", "An instability between the calculated wavevectors could be missed, as could a weak one to a uniform strain.", "The Debye temperature is that of a Debye spectrum with the same mean frequency, and can lie far from the usual one, which rests on the sound waves.", "Wavevectors q are in the reciprocal axes of the conventional cell.", "Our tests of these vibrations against measurement had no crystal with a partly filled 4f shell in the core.", "The remaining notes are on the crystal's structure and ground state.", "Pr is calculated as trivalent, with its 4f electrons held in the core, so their moment and levels are left out. Its PAW file is pslibrary's, regenerated with an added f projector that was set by agreement with VASP.", "Pr's filled 4f level can really lie above the anions' bands, and narrow the gap greatly.", "The gap in r²SCAN is usually too narrow, unless a real 4f level lies inside it."], "caution": "Some of these results are doubtful; see the notes after them.", "values": {"has_imaginary_modes": false, "highest_frequency_cm-1": 3686, "optical_frequencies_at_gamma_cm-1": [36, 68, 90, 95, 98, 117, 120, 121, 122, 128, 129, 130, 130, 137, 140, 143, 144, 148, 152, 163, 170, 171, 177, 178, 196, 200, 203, 203, 204, 209, 215, 218, 233, 290, 292, 294, 297, 335, 337, 339, 354, 365, 367, 379, 380, 449, 450, 451, 452, 465, 476, 479, 494, 590, 590, 596, 597, 602, 615, 617, 623, 623, 624, 634, 634, 735, 740, 754, 766, 843, 844, 846, 848, 979, 991, 994, 995, 1057, 1061, 1064, 1065, 1142, 1152, 1156, 1172, 1181, 1182, 1210, 1248, 3680, 3680, 3680, 3686], "frequencies_at_zone_boundary_cm-1": {"q = (0, 1/2, 0)": [24, 24, 43, 43, 74, 74, 95, 95, 112, 112, 121, 121, 126, 126, 134, 134, 139, 139, 143, 143, 148, 148, 167, 167, 175, 175, 188, 188, 200, 200, 207, 207, 215, 215, 248, 248, 292, 292, 296, 296, 336, 336, 356, 356, 369, 369, 379, 379, 450, 450, 452, 452, 468, 468, 489, 489, 590, 590, 597, 597, 613, 613, 620, 620, 624, 624, 636, 636, 737, 737, 764, 764, 844, 844, 847, 847, 991, 991, 995, 995, 1061, 1061, 1064, 1064, 1154, 1154, 1174, 1174, 1190, 1190, 1248, 1248, 3680, 3680, 3686, 3686], "q = (0, 0, 1/2)": [64, 64, 73, 73, 82, 82, 100, 100, 113, 113, 117, 117, 126, 126, 131, 131, 141, 141, 146, 146, 157, 157, 168, 168, 176, 176, 186, 186, 194, 194, 207, 207, 212, 212, 241, 241, 292, 292, 303, 303, 333, 333, 341, 341, 371, 371, 378, 378, 450, 450, 451, 451, 470, 470, 486, 486, 592, 592, 594, 594, 603, 603, 620, 620, 634, 634, 642, 642, 754, 754, 759, 759, 843, 843, 846, 846, 986, 986, 994, 994, 1062, 1062, 1073, 1073, 1143, 1143, 1151, 1151, 1209, 1209, 1243, 1243, 3680, 3680, 3683, 3683], "q = (1/2, 1/2, 1/2)": [64, 64, 79, 79, 94, 94, 101, 101, 125, 125, 127, 127, 139, 139, 139, 139, 148, 148, 150, 150, 165, 165, 165, 165, 179, 179, 187, 187, 193, 193, 204, 204, 210, 210, 222, 222, 282, 282, 298, 298, 335, 335, 336, 336, 390, 390, 391, 391, 431, 431, 432, 432, 470, 470, 478, 478, 599, 599, 601, 601, 614, 614, 623, 623, 628, 628, 628, 628, 738, 738, 740, 740, 857, 857, 861, 861, 985, 985, 1003, 1003, 1071, 1071, 1095, 1095, 1150, 1150, 1158, 1158, 1197, 1197, 1206, 1206, 3679, 3679, 3680, 3680], "q = (1/2, 0, 1/2)": [64, 64, 78, 78, 92, 92, 106, 106, 124, 124, 130, 130, 138, 138, 140, 140, 144, 144, 151, 151, 160, 160, 169, 169, 178, 178, 189, 189, 192, 192, 204, 204, 210, 210, 222, 222, 282, 282, 298, 298, 335, 335, 337, 337, 389, 389, 393, 393, 430, 430, 433, 433, 469, 469, 478, 478, 597, 597, 604, 604, 614, 614, 623, 623, 628, 628, 629, 629, 737, 737, 740, 740, 857, 857, 861, 861, 985, 985, 1003, 1003, 1070, 1070, 1097, 1097, 1147, 1147, 1159, 1159, 1197, 1197, 1206, 1206, 3680, 3680, 3680, 3680], "q = (0, 1/2, 1/2)": [68, 68, 69, 69, 78, 78, 101, 101, 114, 114, 118, 118, 129, 129, 133, 133, 144, 144, 145, 145, 155, 155, 162, 162, 172, 172, 184, 184, 193, 193, 208, 208, 222, 222, 236, 236, 292, 292, 303, 303, 334, 334, 341, 341, 373, 373, 377, 377, 450, 450, 451, 451, 470, 470, 486, 486, 592, 592, 594, 594, 604, 604, 618, 618, 635, 635, 642, 642, 755, 755, 757, 757, 843, 843, 846, 846, 986, 986, 994, 994, 1062, 1062, 1072, 1072, 1146, 1146, 1150, 1150, 1210, 1210, 1243, 1243, 3680, 3680, 3682, 3682], "q = (1/2, 0, 0)": [77, 82, 83, 86, 94, 100, 108, 109, 111, 119, 122, 122, 124, 131, 132, 135, 143, 147, 150, 150, 153, 163, 163, 168, 172, 184, 185, 189, 193, 197, 208, 210, 214, 218, 225, 226, 276, 279, 294, 301, 335, 336, 340, 342, 385, 389, 389, 391, 430, 431, 434, 438, 466, 472, 476, 478, 596, 597, 604, 604, 610, 612, 621, 622, 628, 630, 633, 633, 734, 736, 740, 744, 850, 850, 865, 869, 982, 989, 1002, 1005, 1070, 1072, 1083, 1097, 1137, 1138, 1151, 1166, 1185, 1188, 1219, 1235, 3679, 3679, 3680, 3680], "q = (1/2, 1/2, 0)": [79, 79, 86, 86, 96, 96, 107, 107, 115, 115, 122, 122, 126, 126, 135, 135, 143, 143, 151, 151, 160, 160, 170, 170, 174, 174, 186, 186, 197, 197, 206, 206, 219, 219, 225, 225, 278, 278, 298, 298, 335, 335, 341, 341, 387, 387, 390, 390, 431, 431, 436, 436, 468, 468, 477, 477, 597, 597, 603, 603, 611, 611, 622, 622, 629, 629, 633, 633, 735, 735, 742, 742, 850, 850, 867, 867, 985, 985, 1004, 1004, 1071, 1071, 1090, 1090, 1137, 1137, 1160, 1160, 1186, 1186, 1227, 1227, 3679, 3679, 3680, 3680]}, "dispersion_cm-1": {"(ζ, 0, 0)": {"ζ = 0": [0, 0, 0, 36, 68, 90, 95, 98, 117, 120, 121, 123, 128, 129, 130, 135, 137, "…", 1248, 3680, 3680, 3681, 3686], "ζ = 1/4*": [52, 53, 60, 88, 91, 93, 98, 100, 112, 115, 118, 122, 123, 130, 131, "…", 1234, 3679, 3680, 3680, 3683], "ζ = 1/2": [77, 82, 83, 86, 94, 100, 108, 109, 111, 119, 122, 122, 124, 131, 132, "…", 1235, 3679, 3679, 3680, 3681]}, "(0, ζ, 0)": {"ζ = 0": [0, 0, 0, 36, 69, 90, 95, 98, 117, 120, 122, 122, 128, 129, 130, 130, 137, "…", 1248, 3680, 3681, 3686, 3686], "ζ = 1/4*": [13, 22, 32, 39, 60, 92, 97, 100, 103, 119, 120, 124, 125, 128, 132, "…", 1248, 3680, 3680, 3686, 3686], "ζ = 1/2": [24, 24, 43, 43, 74, 74, 95, 95, 112, 112, 121, 121, 127, 127, 134, 134, 139, 139, 143, 143, 148, 148, 167, 167, 175, 175, 188, 188, 200, 200, "…", 1174, 1174, 1190, 1190, 1248, 1248, 3680, 3680, 3686, 3686]}, "(0, 0, ζ)": {"ζ = 0": [0, 0, 0, 36, 68, 90, 95, 98, 117, 120, 121, 122, 128, 129, 130, 134, 137, "…", 1248, 3680, 3681, 3681, 3686], "ζ = 1/4*": [35, 44, 58, 60, 67, 91, 97, 100, 106, 110, 118, 123, 128, 129, 134, "…", 1244, 3680, 3680, 3681, 3685], "ζ = 1/2": [64, 64, 73, 73, 82, 82, 101, 101, 113, 113, 117, 117, 126, 126, 131, 131, 141, 141, 146, 146, 157, 157, 168, 168, 176, 176, 186, 186, 194, 194, "…", 1151, 1151, 1209, 1209, 1243, 1243, 3680, 3680, 3683, 3683]}}, "density_of_states": {"bin_width_cm-1": 200, "percent_of_modes": [31, 19, 11, 14, 7, 11, 3, 0, 0, 0, 0, 0, 0, 0, 0, 0, 0, 0, 4]}, "mean_frequency_cm-1": 617, "mean_frequency_by_element_cm-1": {"Pr": 137, "H": 1672, "S": 693, "O": 487}, "debye_temperature_of_the_mean_frequency_K": 1184, "widest_gap_cm-1": 2426, "branch_groups": [{"branches": 36, "range_cm-1": [0, 260], "kinetic_energy_percent": {"O": 58, "Pr": 32, "S": 10}}, {"branches": 8, "range_cm-1": [276, 358], "kinetic_energy_percent": {"O": 89}}, {"branches": 4, "range_cm-1": [365, 397], "kinetic_energy_percent": {"O": 89}}, {"branches": 4, "range_cm-1": [430, 452], "kinetic_energy_percent": {"O": 99}}, {"branches": 4, "range_cm-1": [465, 494], "kinetic_energy_percent": {"O": 98}}, {"branches": 12, "range_cm-1": [590, 645], "kinetic_energy_percent": {"O": 74, "S": 24}}, {"branches": 4, "range_cm-1": [733, 766], "kinetic_energy_percent": {"H": 86, "O": 13}}, {"branches": 4, "range_cm-1": [843, 869], "kinetic_energy_percent": {"H": 91}}, {"branches": 4, "range_cm-1": [978, 1010], "kinetic_energy_percent": {"O": 84, "S": 15}}, {"branches": 4, "range_cm-1": [1057, 1114], "kinetic_energy_percent": {"O": 69, "S": 30}}, {"branches": 8, "range_cm-1": [1137, 1253], "kinetic_energy_percent": {"O": 57, "S": 42}}, {"branches": 4, "range_cm-1": [3679, 3686], "kinetic_energy_percent": {"H": 94}}], "zero_point_energy_meV_per_atom": 114.8, "vibrational_free_energy_meV_per_atom": {"50 K": 115, "100 K": 113, "200 K": 104, "298 K": 90, "600 K": 14, "1000 K": -135}, "vibrational_entropy_J_per_K_mol_atoms": {"50 K": 1.4, "100 K": 4.9, "200 K": 11.6, "298 K": 17.2, "600 K": 30.0, "1000 K": 41.1}, "isochoric_heat_capacity_J_per_K_mol_atoms": {"50 K": 3.0, "100 K": 7.2, "200 K": 12.4, "298 K": 15.7, "600 K": 20.6, "1000 K": 22.7}, "isochoric_specific_heat_at_298_K_J_per_g_K": 0.494, "mean_on_site_force_constant_N_per_m": {"Pr": 205, "H": 277, "S": 1249, "O": 368}, "rms_displacement_along_one_axis_at_298_K_Å": null, "rms_displacement_along_one_axis_at_0_K_Å": null, "rms_displacement_by_axis_at_298_K_Å": null}, "structure": {"cell": {"a": 4.52, "b": 12.578, "c": 7.092, "beta": 111.38}, "sites": [["Pr", "4e", 0.1636, 0.0653, 0.3017], ["H", "4e", 0.2096, 0.6542, -0.028], ["S", "4e", 0.4031, 0.1448, 0.8857], ["O", "4e", 0.198, 0.0688, 0.9482], ["O", "4e", 0.2254, 0.2438, 0.816], ["O", "4e", 0.2368, 0.586, 0.0402], ["O", "4e", 0.3055, 0.6653, 0.441], ["O", "4e", 0.4696, 0.0953, 0.7163]], "relaxed_in": "r²SCAN", "starting_structure": "a measured one from the Crystallography Open Database"}, "ground_state": {"method": "r²SCAN", "program": "our DFT code", "energy_above_hull_meV_per_atom": 0, "magnetic_order_without_4f_moments": "none"}, "notes_on_the_results": {"notes": ["No mode is imaginary at the wavevectors that were calculated. Between them the interpolation dips to 14i cm⁻¹ in a few modes, which is probably its own error. Calculated directly at q = (1/8, 0, −1/4), where it gave 13i, the lowest mode is 27 cm⁻¹.", "The optical frequencies at Γ are without the shift of the longitudinal modes, which takes none above the highest.", "The zone's boundary is listed only where a wave doubles the cell. The softest mode there has 57% of its kinetic energy on Pr, 30% on O and 12% on S, and moves the atoms mostly along c.", "The displacements are unsettled and may be far off, and the sums at 50 to 200 K are less sure than the rest, since they rest on the longest waves, which the interpolation makes too soft.", "The dispersion's lines are in the reciprocal axes of the conventional cell, and run from Γ up to the wave that doubles the primitive cell. A point with * is interpolated, which is least sure for the lowest branches, and can make a real mode imaginary. At ζ = 0 the longitudinal modes have their shift for that direction. On a superlattice under 10 Å across, a low mode with * can be off by half or more, as one was in our test of HfVGe. Here the interpolation may well make the lowest modes too soft. Only the lowest and the highest modes are listed, and … stands for the rest."]}, "run_times": {"this_property": ["Our DFT code, r²SCAN single point, 243 runs: from 8 s (32 atoms, 48 k-points) to 3.3 min (256 atoms, 4 k-points) on 16 vCPUs, summing to 2.1 h.", "Our DFT code, r²SCAN DFPT permittivity and Born charges with their ground state (32 atoms, 24 k-points): 2.1 min on 16 vCPUs (AMD EPYC).", "phonopy, phonon spectrum and thermal properties from given force constants (32 atoms): 28 s on 4 vCPUs (Intel Xeon).", "phonopy, phonon density of states from given force constants (32 atoms): 7 s on 4 vCPUs (Intel Xeon).", "phonopy, phonon dispersion from given force constants (32 atoms): 2 s on 4 vCPUs (Intel Xeon).", "Together these used 34 vCPU-hours."]}}